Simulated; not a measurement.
{"formula": "C17H23Cl2N3O2Zn", "space_group": "P1", "property": "electric field gradients and quadrupole couplings", "method": {"name": "r²SCAN+rVV10", "program": "dft", "known_error": "In our tests on 74 crystals, 83 quadrupole couplings of various elements lay typically 10% from the measured ones, and within 25% four times in five, though small ones can be far off."}, "notes": ["The gradients are for atoms at rest. Vzz is the tensor's principal value of largest size. A coupling is the size of eQVzz/h, for the isotope's tabulated quadrupole moment Q (Stone, IAEA, INDC(NDS)-0833, 2021). A site's number counts its element's sites in the structure's order.", "Our tests had no ²H, and no ¹⁴N in a molecule. Where water or a CH₃, NH₃ or NH₄ group turns, a measured coupling is an average, and can be far smaller.", "The remaining notes are on the crystal's structure and ground state.", "In a crystal of molecules, the gap in r²SCAN+rVV10 was typically 35 to 45% narrower than by G₀W₀ in our tests."], "caution": "Some of these results are doubtful; see the notes after them.", "structure": {"cell": {"a": 7.337, "b": 8.311, "c": 8.531, "alpha": 113.54, "beta": 97.68, "gamma": 101.83}, "sites": [["N", "1a", 0, 0, 0], ["N", "1a", 0.1818, 0.7454, 0.882], ["N", "1a", 0.4445, 0.8314, 0.7201], ["H", "1a", 0.0642, 0.5586, 0.4627], ["H", "1a", 0.0383, 0.277, 0.8865], ["H", "1a", 0.1127, 0.179, 0.4364], ["H", "1a", 0.1407, 0.363, 0.1897], ["H", "1a", 0.2576, 0.1487, 0.2825], ["H", "1a", 0.3016, 0.3628, 0.4609], ["H", "1a", 0.2596, 0.777, 0.3887], ["H", "1a", 0.3184, 0.3607, 0.7743], ["H", "1a", 0.3785, 0.7978, 0.2279], ["H", "1a", 0.3918, 0.6219, 0.29], ["H", "1a", 0.4467, 0.1164, 0.6123], ["H", "1a", 0.5405, 0.1308, 0.4376], ["H", "1a", 0.6046, 0.5721, 0.4543], ["H", "1a", 0.6178, 0.9846, 0.1121], ["H", "1a", 0.6934, 0.8815, 0.426], ["H", "1a", 0.6986, 0.1883, 0.6401], ["H", "1a", 0.7268, 0.9639, 0.7389], ["H", "1a", 0.8085, 0.6858, 0.6369], ["H", "1a", 0.7945, 0.0687, 0.3129], ["H", "1a", 0.8198, 0.1728, 0.0239], ["H", "1a", 0.8759, 0.3743, 0.4409], ["H", "1a", 0.8583, 0.467, 0.2877], ["H", "1a", 0.8522, 0.505, 1.004], ["Zn", "1a", 0.2451, 0.9847, 0.8477], ["C", "1a", 0.0343, 0.7036, 0.9485], ["C", "1a", 0.0546, 0.2974, 0.2548], ["C", "1a", 0.0789, 0.4108, 0.8888], ["C", "1a", 0.1878, 0.2431, 0.3645], ["C", "1a", 0.2356, 0.4556, 0.8235], ["C", "1a", 0.2805, 0.6246, 0.8205], ["C", "1a", 0.3887, 0.7644, 0.34], ["C", "1a", 0.4304, 0.6869, 0.7432], ["C", "1a", 0.5638, 0.0945, 0.5469], ["C", "1a", 0.5684, 0.896, 0.482], ["C", "1a", 0.6078, 0.851, 0.6385], ["C", "1a", 0.6568, 0.6688, 0.5936], ["C", "1a", 0.7691, 0.0124, 0.1702], ["C", "1a", 0.9042, 0.1287, 0.1065], ["C", "1a", 0.9576, 0.4316, 0.3674], ["C", "1a", 0.9475, 0.8533, 0.0181], ["C", "1a", 0.9755, 0.5355, 0.9528], ["O", "1a", 0.5518, 0.5879, 0.6916], ["O", "1a", 0.8168, 0.8383, 0.1098], ["Cl", "1a", 0.0627, 0.9698, 0.6077], ["Cl", "1a", 0.4638, 0.246, 0.0389]], "relaxed_in": "r²SCAN+rVV10", "starting_structure": "a measured one from the Crystallography Open Database"}, "values": {"sites": {"N1": {"Vzz_1e21_V_per_m2": -5.53, "asymmetry": 0.48, "isotope": "14N", "quadrupole_coupling_size_MHz": 2.73, "highest_NQR_line_MHz": 2.38}, "N2": {"Vzz_1e21_V_per_m2": -6.78, "asymmetry": 0.09, "isotope": "14N", "quadrupole_coupling_size_MHz": 3.35, "highest_NQR_line_MHz": 2.58}, "N3": {"Vzz_1e21_V_per_m2": -5.42, "asymmetry": 0.41, "isotope": "14N", "quadrupole_coupling_size_MHz": 2.68, "highest_NQR_line_MHz": 2.28}, "H1": {"Vzz_1e21_V_per_m2": 2.79, "asymmetry": 0.02, "isotope": "2H", "quadrupole_coupling_size_MHz": 0.193, "highest_NQR_line_MHz": 0.146}, "H2": {"Vzz_1e21_V_per_m2": 2.82, "asymmetry": 0.04, "isotope": "2H", "quadrupole_coupling_size_MHz": 0.195, "highest_NQR_line_MHz": 0.148}, "H3": {"Vzz_1e21_V_per_m2": 2.72, "asymmetry": 0.03, "isotope": "2H", "quadrupole_coupling_size_MHz": 0.188, "highest_NQR_line_MHz": 0.142}, "H4": {"Vzz_1e21_V_per_m2": 2.68, "asymmetry": 0.03, "isotope": "2H", "quadrupole_coupling_size_MHz": 0.185, "highest_NQR_line_MHz": 0.14}, "H5": {"Vzz_1e21_V_per_m2": 2.82, "asymmetry": 0.03, "isotope": "2H", "quadrupole_coupling_size_MHz": 0.195, "highest_NQR_line_MHz": 0.148}, "H6": {"Vzz_1e21_V_per_m2": 2.87, "asymmetry": 0.02, "isotope": "2H", "quadrupole_coupling_size_MHz": 0.198, "highest_NQR_line_MHz": 0.15}, "H7": {"Vzz_1e21_V_per_m2": 2.72, "asymmetry": 0.02, "isotope": "2H", "quadrupole_coupling_size_MHz": 0.188, "highest_NQR_line_MHz": 0.142}, "H8": {"Vzz_1e21_V_per_m2": 2.84, "asymmetry": 0.05, "isotope": "2H", "quadrupole_coupling_size_MHz": 0.196, "highest_NQR_line_MHz": 0.15}, "H9": {"Vzz_1e21_V_per_m2": 2.83, "asymmetry": 0.03, "isotope": "2H", "quadrupole_coupling_size_MHz": 0.196, "highest_NQR_line_MHz": 0.148}, "H10": {"Vzz_1e21_V_per_m2": 2.77, "asymmetry": 0.04, "isotope": "2H", "quadrupole_coupling_size_MHz": 0.192, "highest_NQR_line_MHz": 0.145}, "H11": {"Vzz_1e21_V_per_m2": 2.78, "asymmetry": 0.03, "isotope": "2H", "quadrupole_coupling_size_MHz": 0.192, "highest_NQR_line_MHz": 0.146}, "H12": {"Vzz_1e21_V_per_m2": 2.81, "asymmetry": 0.02, "isotope": "2H", "quadrupole_coupling_size_MHz": 0.194, "highest_NQR_line_MHz": 0.146}, "H13": {"Vzz_1e21_V_per_m2": 2.63, "asymmetry": 0.08, "isotope": "2H", "quadrupole_coupling_size_MHz": 0.182, "highest_NQR_line_MHz": 0.14}, "H14": {"Vzz_1e21_V_per_m2": 2.71, "asymmetry": 0.07, "isotope": "2H", "quadrupole_coupling_size_MHz": 0.187, "highest_NQR_line_MHz": 0.144}, "H15": {"Vzz_1e21_V_per_m2": 2.64, "asymmetry": 0.03, "isotope": "2H", "quadrupole_coupling_size_MHz": 0.183, "highest_NQR_line_MHz": 0.138}, "H16": {"Vzz_1e21_V_per_m2": 2.81, "asymmetry": 0.03, "isotope": "2H", "quadrupole_coupling_size_MHz": 0.194, "highest_NQR_line_MHz": 0.147}, "H17": {"Vzz_1e21_V_per_m2": 2.65, "asymmetry": 0.01, "isotope": "2H", "quadrupole_coupling_size_MHz": 0.183, "highest_NQR_line_MHz": 0.138}, "H18": {"Vzz_1e21_V_per_m2": 2.77, "asymmetry": 0.06, "isotope": "2H", "quadrupole_coupling_size_MHz": 0.191, "highest_NQR_line_MHz": 0.147}, "H19": {"Vzz_1e21_V_per_m2": 2.72, "asymmetry": 0.07, "isotope": "2H", "quadrupole_coupling_size_MHz": 0.188, "highest_NQR_line_MHz": 0.144}, "H20": {"Vzz_1e21_V_per_m2": 2.62, "asymmetry": 0.02, "isotope": "2H", "quadrupole_coupling_size_MHz": 0.181, "highest_NQR_line_MHz": 0.137}, "H21": {"Vzz_1e21_V_per_m2": 2.77, "asymmetry": 0.04, "isotope": "2H", "quadrupole_coupling_size_MHz": 0.191, "highest_NQR_line_MHz": 0.145}, "H22": {"Vzz_1e21_V_per_m2": 2.79, "asymmetry": 0.04, "isotope": "2H", "quadrupole_coupling_size_MHz": 0.193, "highest_NQR_line_MHz": 0.146}, "H23": {"Vzz_1e21_V_per_m2": 2.8, "asymmetry": 0.05, "isotope": "2H", "quadrupole_coupling_size_MHz": 0.194, "highest_NQR_line_MHz": 0.148}, "Zn": {"Vzz_1e21_V_per_m2": 3.46, "asymmetry": 0.49, "isotope": "67Zn", "quadrupole_coupling_size_MHz": 10.2, "highest_NQR_line_MHz": 2.94}, "C1": {"Vzz_1e21_V_per_m2": 2.19, "asymmetry": 0.89}, "C2": {"Vzz_1e21_V_per_m2": 0.76, "asymmetry": 0.95}, "C3": {"Vzz_1e21_V_per_m2": 4.22, "asymmetry": 0.1}, "C4": {"Vzz_1e21_V_per_m2": 0.56, "asymmetry": 0.43}, "C5": {"Vzz_1e21_V_per_m2": 3.63, "asymmetry": 0.23}, "C6": {"Vzz_1e21_V_per_m2": 2.11, "asymmetry": 0.98}, "C7": {"Vzz_1e21_V_per_m2": 0.61, "asymmetry": 0.94}, "C8": {"Vzz_1e21_V_per_m2": -3.06, "asymmetry": 0.36}, "C9": {"Vzz_1e21_V_per_m2": 0.58, "asymmetry": 0.51}, "C10": {"Vzz_1e21_V_per_m2": 0.8, "asymmetry": 0.95}, "C11": {"Vzz_1e21_V_per_m2": 2.9, "asymmetry": 0.31}, "C12": {"Vzz_1e21_V_per_m2": 5.28, "asymmetry": 0.14}, "C13": {"Vzz_1e21_V_per_m2": 5.16, "asymmetry": 0.14}, "C14": {"Vzz_1e21_V_per_m2": 2.72, "asymmetry": 0.37}, "C15": {"Vzz_1e21_V_per_m2": 0.48, "asymmetry": 0.53}, "C16": {"Vzz_1e21_V_per_m2": -3.04, "asymmetry": 0.34}, "C17": {"Vzz_1e21_V_per_m2": 3.29, "asymmetry": 0.2}, "O1": {"Vzz_1e21_V_per_m2": 15.4, "asymmetry": 0.72, "isotope": "17O", "quadrupole_coupling_size_MHz": 9.56, "highest_NQR_line_MHz": 2.65}, "O2": {"Vzz_1e21_V_per_m2": 15.6, "asymmetry": 0.69, "isotope": "17O", "quadrupole_coupling_size_MHz": 9.64, "highest_NQR_line_MHz": 2.68}, "Cl1": {"Vzz_1e21_V_per_m2": 11.6, "asymmetry": 0.17, "Vzz_axis": "towards a neighbouring Zn", "isotope": "35Cl", "quadrupole_coupling_size_MHz": 22.9, "highest_NQR_line_MHz": 11.5}, "Cl2": {"Vzz_1e21_V_per_m2": 11.9, "asymmetry": 0.08, "Vzz_axis": "towards a neighbouring Zn", "isotope": "35Cl", "quadrupole_coupling_size_MHz": 23.5, "highest_NQR_line_MHz": 11.8}}}, "ground_state": {"method": "r²SCAN+rVV10", "program": "dft", "energy_above_hull_meV_per_atom": 170, "magnetic_order": "none"}, "notes_on_the_results": {"notes": ["By Löwdin's projections, Cl1's p orbital along the axis of Vzz holds 1.80 electrons, and the two across it 1.95 each on average; Cl2's p orbital along the axis of Vzz holds 1.80 electrons, and the two across it 1.96 each on average. These counts move charge from anions to cations, so they compare only between sites with like neighbours, and to about 0.03 electron. In our tests an imbalance of under 0.2 electron followed the gradient poorly.", "Where the asymmetry is near 1, Vzz's sign and axis say little.", "The remaining notes are on the crystal's structure and ground state.", "Its volume ends 6% smaller than in the measured structure from which it began. The calculation leaves out thermal and zero-point expansion."]}, "run_times": {"this_property": ["r²SCAN+rVV10 single point with electric field gradients (48 atoms, 96 k-points): 36 s on 16 vCPUs (AMD EPYC).", "r²SCAN+rVV10 single point (48 atoms, 96 k-points): 54 s on 16 vCPUs (AMD EPYC).", "Together these used 24 vCPU-minutes."]}}